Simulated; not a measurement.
{"formula": "Cs4BaPu3O12", "space_group": "R-3", "property": "relaxed structure and formation energy", "method": {"name": "r²SCAN+U (U = 1 eV on Pu)", "program": "dft", "known_error": "On 18 oxides and halides of Np and Pu in our tests, each left out of the fit of its elements' energies, it missed measured formation enthalpies by 0.04 eV per atom on average, but, partly against estimated enthalpies, it put some halides 0.05 to 0.27 too low."}, "notes": ["A learned potential took the relaxation's first steps, and DFT finished it. No distortion of lower symmetry was looked for, except any that an order of spins or orbitals brings, so the crystal may be unstable against one.", "The values with spin–orbit coupling rest on a further run, with no atom moved and the spins started along c. All the others leave it out.", "The hull is built from a list of measured and predicted phases of these elements, in the same method. Most of those were relaxed by a learned potential and then loosely by DFT, which in a few left the potential's cell as it was.", "The energies of the metals with a U, and of O₂, F₂ and Cl₂, each have a shift that is fitted to measured formation enthalpies.", "The density takes Pu's mass number as 244.", "A label such as Cs1 counts that element's sites, in the structure's order.", "The crystal's structure is within 0.1 Å of space group Im-3.", "The formation energy is relative to bcc Cs, bcc Ba, Pu's fitted energy and O₂'s fitted energy.", "Our list of phases has no other structure of this formula, so none was compared.", "The moments on plutonium are the spins alone, without the orbital moment, which opposes the spin and is usually as large or larger. The real moments on plutonium, and their order, may be quite different, or they may vanish.", "Plutonium has no stable isotope, so this crystal is radioactive.", "Its gap is called direct or indirect in the zone of the magnetic cell, which is twice as large as the crystal's primitive cell and folds its bands.", "The formation energy isn't corrected for spin–orbit coupling.", "In our tests on NpO₂ and PuO₂, the gap in r²SCAN+U was 0.9 to 1.4 eV too narrow (against the measured gaps in McCleskey et al., J. Appl. Phys. 113, 013515, 2013).", "With spin–orbit coupling a gap in r²SCAN+U is usually too narrow, so it needn't be nearer the real one than the gap without.", "r²SCAN+U can choose the wrong magnetic order, or give one to a crystal that really has none."], "caution": "Some of these results are doubtful; see the notes after them.", "values": {"formation_energy_eV_per_atom": -2.56, "energy_above_hull_meV_per_atom": 45, "band_gap_eV": 1.38, "gap_is_direct": false, "least_direct_gap_eV": 1.39, "density_g_per_cm3": 7.23, "volume_Å3_per_atom": 18.3, "magnetic_order": "antiferromagnetic", "kind_of_order_is_decided_in_this_method": true, "net_moment_μB_per_formula_unit": 0.0, "band_gap_with_spin_orbit_eV": 1.25, "dimensions_of_bonding": 3, "is_polar": false, "nearest_neighbours_Å": {"Pu–O": 1.9, "Ba–O": 2.61, "Cs–O": 3.18}, "neighbours": {"Cs1": "12 O (6 at 3.19 and 6 at 3.20 Å) [CsO₁₂ cuboctahedron]", "Cs2": "12 O at 3.18 to 3.23 Å [CsO₁₂ cuboctahedron]", "Ba": "6 O at 2.61 Å [BaO₆ octahedron]", "Pu": "6 O (2 at 1.90, 2 at 2.04 and 2 at 2.47 Å) [PuO₆ octahedron, uneven bonds]", "O1": "2 Pu at 2.04 and 2.47 Å (180° apart) and 4 Cs (3 at 3.19 and 1 at 3.20 Å)", "O2": "1 Pu at 1.90 Å, 1 Ba at 2.61 Å and 4 Cs at 3.18 to 3.23 Å"}, "shortest_distances_of_other_pairs_Å": {"Cs–Ba": 3.9, "Cs–Pu": 3.9}, "lowest_mixture_of_other_formulas": [{"formula": "Cs2PuO4", "space_group": "I4/mmm", "share_of_atoms": 0.7, "formation_energy_eV_per_atom": -2.437, "structure_is_from": "the Materials Project"}, {"formula": "BaPuO4", "space_group": "Pbcm", "share_of_atoms": 0.3, "formation_energy_eV_per_atom": -2.996, "structure_is_by_analogy": true}], "energy_above_that_mixture_meV_per_atom": 45}, "structure": {"cell": {"a": 12.754, "c": 7.793}, "sites": [["Cs", "3a", 0, 0, 0], ["Cs", "9e", 0.5, 0, 0], ["Ba", "3b", 0, 0, 0.5], ["Pu", "9d", 0.5, 0, 0.5], ["O", "18f", 0.0159, 0.2581, 0.9845], ["O", "18f", 0.0941, 0.1919, 0.6948]], "relaxed_in": "r²SCAN+U (U = 1 eV on Pu)", "before_relaxation": {"source": "a calculated one from the Alexandria database", "space_group": "Im-3m", "cell": {"a": 9.029}, "sites": [["Cs", "8c", 0.25, 0.25, 0.25], ["Ba", "2a", 0, 0, 0], ["Pu", "6b", 0, 0.5, 0.5], ["O", "12d", 0.25, 0, 0.5], ["O", "12e", 0.2895, 0, 0]]}}, "notes_on_the_results": {"notes": ["The crystal's relaxation began in space group Im-3m with 20 atoms in the primitive cell, and didn't keep that symmetry.", "Through its 6 O, Ba shares corners with 6 Pu. Through its 6 O, Pu shares corners with 2 Ba and 4 Pu (Pu–O–Pu 180°). That count leaves out Cs.", "Occupations of the f shells' natural orbitals, out of 1 for each spin, with U = 1 eV on Pu: Pu, majority 0.99, 0.98, 0.58, 0.46, 0.26, 0.19, 0.18 and minority 0.42, 0.29, 0.18, 0.15, 0.13, 0.09, 0.00. These 5f orbitals are found without spin–orbit coupling, which would mix them, so the real states are combinations of them.", "The electrons with a U may settle in several states, and this is the lowest that a search found in this cell. The orbitals with a U have less symmetry than the starting structure, and the atoms were free to follow. An order of f orbitals can distort a crystal far more here than it really does.", "Its band edges weren't searched for again with spin–orbit coupling, so its gap with that may be too wide."]}, "run_times": {"relaxation_and_ground_state": ["The learned potential PET-OMat, first guess at the structure, which DFT may not use (20 atoms): 12 s on 4 vCPUs (AMD EPYC).", "r²SCAN+U single point, 8 runs (20 atoms): from 20 s (3×3×3 k-mesh, light settings) to 5.3 min (3×3×3 k-mesh, spin-polarised) on 4 vCPUs (Intel Xeon), summing to 12 min.", "r²SCAN+U single point, 8 runs (spin-polarised): from 21 s (20 atoms, 3×3×3 k-mesh) to 1.9 min (40 atoms, 8 k-points, light settings) on 16 vCPUs (Intel Xeon), summing to 7.9 min.", "r²SCAN+U search for the lowest filling of the orbitals, 3 runs (spin-polarised, light settings): from 3.3 min to 9.1 min (both of those: 20 atoms, 2×2×2 k-mesh) on 4 vCPUs (Intel Xeon), summing to 16 min.", "r²SCAN+U relaxation, 7 runs (spin-polarised): from 78 s (20 atoms, 5×5×5 k-mesh, 2 steps) to 9.8 min (40 atoms, 64 k-points, 4 steps) on 16 vCPUs, summing to 28 min.", "r²SCAN+U single point with band energies, 4 runs (40 atoms, spin-polarised): from 3.0 min (12 k-points, bands at 13 k-points) to 18 min (64 k-points, bands at 61 k-points) on 16 vCPUs, summing to 39 min.", "r²SCAN+U+SOC single point with band energies (40 atoms, 12 k-points, bands at 13 k-points): 21 min on 32 vCPUs (Intel Xeon).", "Together these used 33 vCPU-hours."]}}